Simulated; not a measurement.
{"step": "Ti(N(CH3)2)2Cl2* + Si* → Ti(N(CH3)2)2Cl* + SiCl*", "face": "Ti₅Si₃(0001)", "about": "Part of a network of reactions for the thermal atomic layer deposition of Ti5Si3 on itself. The slab was cut from the crystal at rev-vdW-DF2's lattice (a = 7.444, c = 5.105 Å), and is 7.7 Å thick, with its lowest 53% of atoms held and Si and Ti outermost. In rev-vdW-DF2 it had the lowest surface energy of 13 endings of 3 low-index faces that aren't polar, each in its smallest cell, at chemical potentials midway between those of the film's equilibria with its two neighbouring solids. It's a magnet in rev-vdW-DF2, with up to 0.3 μB on an atom, and the learned potentials that proposed its structures take no spin. In rev-vdW-DF2's tests of this slab with Cl, CO and an adatom, a finer k-mesh than the energies' moved an energy of adsorption by up to 0.005 eV (0.2%), and more held layers by 0.08 eV (3.8%), where the percentages are of those energies' mean size. The moments lie in the slab's held underside, and the calculated crystal has none. They vary by a few μB a cell with the method and the k-mesh, at little cost in energy. r²SCAN+rVV10 would make the clean slab a stronger magnet, and 10 meV an atom lower than without spin, but that state isn't used.", "method": "Plane-wave PAW DFT in our DFT code. rev-vdW-DF2 made the structures and vibrations, from starts that learned potentials proposed, and r²SCAN+rVV10, optB88-vdW and RPBE are single points on those structures. optB88-vdW is close kin to rev-vdW-DF2, so their agreement shows little, and RPBE has no dispersion, so it binds large fragments too weakly. A star marks what is adsorbed. Each fragment is alone in its cell on a clean face, where a film that grows is crowded and rough. Energies are electronic, with no zero-point energy unless they say so. The slab is Ti54Si36, with its lowest 48 atoms held, in a cell of 1.44 nm² by 27.5 Å, with a dipole correction. Its k-mesh is 2×2 shifted for structures and 2×2 shifted for energies, which are extrapolated from a Gaussian smearing of 0.2 eV. Each energy had a search for lower electronic states. rev-vdW-DF2's also tested for a magnet, and the other methods have spin only where it found one. Wavenumbers are with the slab held still, so by the reduced mass the stretch of a bond to one of its atoms is too low, by up to about half where that atom is much the lighter. Reactants and products are each at their lowest found, and apart, from runs that aren't among those timed here. For a metal complex that any cycle doses, a whole silane, H2, O2, O3 and N2O, that is only among the forms in which it lands from the gas. Atoms count as bonded within 1.22 times the sum of their covalent radii plus 0.1 Å, and hollows of different stacking aren't told apart.", "search": "The learned potential PET-MAD began 18 scans and 40 guesses with the bonds half made, and refined the lowest, which it also tried at 24 other places. Another learned potential climbed from 32 copies of the lowest tops. DFT tried 2 of the lowest paths, and a lower one may exist. Moves between sites and conformers are taken to be faster than the step. One calculator jumped between all these structures, which is the likely cause of any warning on its trajectory's energy.", "known_errors": ["Against 15 barriers of small molecules on Ru, Rh, Ir and NiAl, derived from measurements (three are those of functionals that match molecular beams, one of them RPBE), the mean absolute error was 0.41 eV (46% of the mean size) in rev-vdW-DF2, 0.50 (55%) in r²SCAN+rVV10, 0.35 (39%) in optB88-vdW and 0.16 (18%) in RPBE. On average rev-vdW-DF2 put the 7 from the gas 0.56 eV (77%) too low, the 5 splittings on the surface 0.29 eV (31%) too low and the 3 recombinations 0.28 eV (22%) too high. In rev-vdW-DF2, 29 differences between them of over 0.2 eV (0.87 on average) were 58% off, and 86% had the right sign. So rev-vdW-DF2 missed our pass mark (0.2 eV and 25%, with differences under 50% off and 85% right in sign). RPBE met it. Trends between faces are barely tested. No measured case had a halogen, a precursor or a large ligand, or was on Mo or a silicide.", "In all 26 whole reactions that were checked against tabulated enthalpies (of metal halides, carbonyls and RuO₄), all four methods put the way from the gaseous precursor to the film too far uphill, by a mean 1.6 to 1.9 eV a molecule (47% to 57% of the mean size). Their spread doesn't show this error, and how it's shared among the steps is unknown.", "A random 162 steps were searched again on PET-MAD alone, about three times as hard and from another seed. In rev-vdW-DF2 its top was over 0.1 eV lower (about 14% of a typical barrier) in 24, and that much higher in 11. Only 10 of the lower ones were converged saddles that lead to the products, and those were at most 0.5 eV lower.", "As a test of the program alone, VASP made r²SCAN+rVV10 single points on the same structures for 1099 steps of smaller fragments without spin. Its barriers differed from our DFT code's by a mean 0.004 eV (0.6% of their mean size), and by at most 0.03."], "outcome": "On the lowest proposed path DFT couldn't converge this step's saddle, so the barrier is only an estimate, which may be too high or too low. The top is no stationary point: DFT relaxed it with its reacting coordinates held where PET-MAD's path was highest, and with springs on any other bond within the adsorbate that was about to part. ", "reaction_energy_eV": {"rev-vdW-DF2": 0.08, "r²SCAN+rVV10": 0.24, "optB88-vdW": 0.17, "RPBE": 0.01, "range": "0.23 eV, 184% of their mean size (0.16 eV without RPBE)", "signs": "too near zero to tell"}, "in_rev-vdW-DF2": {"apart": {"Ti(N(CH3)2)2Cl2*": "Ti to 3 Ti; N to 1 Ti (×2); Cl to 1 Ti", "Si*": "Si to 1 Si and 3 Ti", "Ti(N(CH3)2)2Cl*": "Ti to 3 Si and 4 Ti; N to 1 Ti (×2); Cl to 1 Ti", "SiCl*": "Si to 1 Si and 3 Ti; Cl to 1 Ti"}, "at_the_top": {"bonds_to_the_slab_Å": {"Ti1–Si(s)": [2.76, 3.01, 3.17], "Ti1–Ti(s)": [2.98, 3.13, 3.13], "N6–Ti(s)": [2.1], "N15–Ti(s)": [2.11], "Cl20–Ti(s)": [2.45], "Si22–Ti(s)": [2.49, 2.51, 2.67]}, "own_bonds_Å": {"Ti1–N6": 2.15, "C2–N6": 1.48, "N6–C7": 1.49, "Ti1–N15": 2.15, "C11–N15": 1.49, "N15–C16": 1.48, "Ti1–Cl21": 2.32, "Cl20–Si22": 2.31}, "bader_charge_e": -1.08, "bader_charges_e": {"Ti1": 1.64, "C2": 0.28, "N6": -1.16, "C7": 0.28, "C11": 0.27, "N15": -1.15, "C16": 0.28, "Cl20": -0.7, "Cl21": -0.58, "Si22": -0.35}, "work_function_eV": {"clean": 4.54, "with_it": 4.56}, "d_band_centre_of_the_bonded_atoms_when_clean_eV": 0.99, "moment_of_the_cell_μB": {"clean": 1.9, "with_it": 2.61}, "largest_move_of_a_slab_atom_Å": 0.31, "wavenumbers_cm-1": "22i 71 77 80 100 105 131 144 149 151 163 171 186 201 217 222 225 241 248 265 275 277 278 291 305 344 410 421 498 506 867 870 983 991 1050 1053 1065 1069 1101 1104 1178 1181 1365 1368 1393 1399 1408 1414 1418 1421 1428 1432 1435 1440 2872 2888 2901 2907 2944 2952 2957 2972 2977 3001 3007 3019", "structure_Å": "Ti1 0.00 0.00 1.76; C2 -2.83 0.34 2.91; H3 -3.76 0.93 3.00; H4 -3.07 -0.62 2.43; H5 -2.44 0.13 3.92; N6 -1.82 1.09 2.12; C7 -1.59 2.37 2.83; H8 -2.48 3.02 2.73; H9 -0.74 2.92 2.40; H10 -1.39 2.19 3.89; C11 1.55 -2.43 2.86; H12 1.35 -2.32 3.94; H13 1.85 -3.48 2.66; H14 2.38 -1.77 2.60; N15 0.32 -2.10 2.08; C16 -0.81 -2.76 2.78; H17 -1.74 -2.66 2.21; H18 -0.60 -3.84 2.88; H19 -0.93 -2.33 3.78; Cl20 2.29 2.00 2.36; Cl21 0.30 0.14 4.05; Si22 2.34 4.18 1.61; Ti(s) 0.24 0.22 -1.20; Ti(s) 0.68 -2.53 0.05; Ti(s) -2.38 1.18 0.09; Si(s) 2.35 -0.60 -0.03; Si(s) -1.59 -1.22 -0.13; Si(s) -0.15 2.50 -0.19; Ti(s) 2.39 2.12 -0.08; Ti(s) 0.73 4.88 -0.16; Ti(s) 4.00 4.85 -0.15"}}, "doubts": ["Some of these results are doubtful; see the notes after them."], "notes_on_the_results": {"doubts": ["Ti(N(CH3)2)2Cl2* has no spin in r²SCAN+rVV10, which would make the slab a stronger magnet. Its energy includes rev-vdW-DF2's change with spin less the clean slab's, of 0.00 eV.", "Si* has no spin in r²SCAN+rVV10, which would make the slab a stronger magnet. Its energy includes rev-vdW-DF2's change with spin less the clean slab's, of -0.01 eV.", "Si* had the program's warning on its electronic state: unconfirmed state.", "Ti(N(CH3)2)2Cl* has no spin in r²SCAN+rVV10, which would make the slab a stronger magnet. Its energy includes rev-vdW-DF2's change with spin less the clean slab's, of -0.04 eV.", "Ti(N(CH3)2)2Cl* had the program's warning on its electronic state: unconfirmed state.", "SiCl* has no spin in r²SCAN+rVV10, which would make the slab a stronger magnet. Its energy includes rev-vdW-DF2's change with spin less the clean slab's, of -0.01 eV.", "SiCl* had the program's warning on its electronic state: unconfirmed state.", "The top has no spin in r²SCAN+rVV10, which would make the slab a stronger magnet. Its energy includes rev-vdW-DF2's change with spin less the clean slab's, of -0.03 eV.", "The top had the program's warning on its electronic state: unconfirmed state."]}, "run_times": ["a search for a fragment's poses with the learned potential PET-MAD (111 atoms): 1,988 s on 16 vCPUs (AMD EPYC).", "a search for a step's saddles with the learned potential PET-MAD (112 atoms): 3,214 s on 16 vCPUs (Intel Xeon).", "rev-vdW-DF2 search for a saddle and its ends in our DFT code, with the learned potential PET-MAD choosing the steps (112 atoms): 13,242 s on 16 vCPUs (AMD EPYC).", "rev-vdW-DF2 relaxation of a slab in our DFT code (90 atoms): 550 s on 16 vCPUs (Intel Xeon).", "rev-vdW-DF2 single point on a slab in our DFT code, with a search for lower electronic states, 5 runs (90 to 112 atoms): 37 to 2,168 s each on 16 vCPUs (AMD EPYC, Intel Xeon).", "r²SCAN+rVV10 single point on a slab in our DFT code, with a search for lower electronic states, 2 runs (90 to 112 atoms): 142 to 172 s each on 16 vCPUs (AMD EPYC).", "optB88-vdW single point on a slab in our DFT code, with a search for lower electronic states, 2 runs (90 to 112 atoms): 834 to 1,038 s each on 16 vCPUs (AMD EPYC).", "RPBE single point on a slab in our DFT code, with a search for lower electronic states, 2 runs (90 to 112 atoms): 937 to 1,799 s each on 16 vCPUs (AMD EPYC, Intel Xeon).", "searches for saddles and their ends with a learned potential, and not DFT (112 atoms): 23 s on one shared H100.", "rev-vdW-DF2 force constants of an adsorbate by finite differences in our DFT code, 4 runs (112 atoms): 1,188 to 1,528 s each on 16 vCPUs (AMD EPYC)."]}